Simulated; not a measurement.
{"fragment": "IrF2", "formula": "IrF2", "covered_by": "N*, 4 in the cell, or 3.7 a nm²", "face": "Ir(211)", "about": "Part of a network of reactions for the thermal atomic layer deposition of Ir on itself. The slab was cut from the crystal at rev-vdW-DF2's lattice (a = 3.859 Å), and is 8.5 Å thick, with its lowest 50% of atoms held. It has (111) terraces three atoms wide, between (100) steps. In rev-vdW-DF2's tests of this slab with Cl, CO and an adatom, a finer k-mesh than the energies' moved an energy of adsorption by up to 0.008 eV (0.4%), a wider cell (where the site was the same) by 0.009 eV (0.5%), and more held layers by 0.02 eV (1.2%), where the percentages are of those energies' mean size.", "method": "Plane-wave PAW DFT in our DFT code. rev-vdW-DF2 made the structures and vibrations, from starts that learned potentials proposed, and r²SCAN+rVV10, optB88-vdW and RPBE are single points on those structures. optB88-vdW is close kin to rev-vdW-DF2, so their agreement shows little. RPBE has no dispersion, so it binds large fragments too weakly, to the slab and to each other. A star marks what is adsorbed. Energies are electronic, with no zero-point energy unless they say so. PET-MAD ran with D3 dispersion. The slab is Ir72, with its lowest 36 atoms held, in a cell of 1.09 nm² by 25 Å, with a dipole correction. Its k-mesh is 2×2 shifted for structures and 3×3 shifted for energies, which are extrapolated from a Gaussian smearing of 0.2 eV. Each energy had a search for lower electronic states. rev-vdW-DF2's also tested for a magnet, and the other methods have spin only where it found one. In a bond or a structure the slab's atoms are marked (s) and the layer's (l), and z is from the slab's highest atom under the layer alone. Atoms count as bonded within 1.22 times the sum of their covalent radii plus 0.1 Å, and hollows of different stacking aren't told apart. Wavenumbers are with the slab held still, so by the reduced mass the stretch of a bond to one of its atoms is too low, by up to about half where that atom is much the lighter. The layer is held still too, so the stretch of a heavy atom's bond to one of its light atoms can be several times too low. The layer's copies are spectators, and whatever the equation names is added to them. Every structure has that same count, which stay whole on the slab but are arranged anew, and its energy is taken against the layer alone, as its own search arranged it, which needn't be the lowest way. What is added can squeeze the spectators into the rest of a small cell, which can cost more than on a wide face at this coverage. Only a metal atom that is added, bare or in a complex, may bond to spectators, and not if one of its ligands is their like. Any other bond to one counts as another species, and so as another step. Whether such a layer would form, or last at a process's temperature, isn't tested here.", "the_layer_alone_in_rev-vdW-DF2": {"copies_by_their_bonds": {"N to 2 Ir": 3, "N to 3 Ir": 1}}, "known_errors": ["Against 9 binding energies of H, O and small molecules on Ru, Rh and Ir, derived from measurements, the mean absolute error was 0.33 eV (29% of the mean size) in rev-vdW-DF2, 0.49 (43%) in r²SCAN+rVV10, 0.33 (29%) in optB88-vdW and 0.29 (25%) in RPBE. In rev-vdW-DF2, all of them were too strong. RPBE's error is mostly that of NH₃ and two alkanes, which it binds too weakly or not at all. In rev-vdW-DF2, 7 differences between them of over 0.2 eV (0.61 on average) were 25% off, and 100% had the right sign. So rev-vdW-DF2 missed our pass mark (0.2 eV and 25%, with differences under 50% off and 85% right in sign). Trends between faces are barely tested. No measured case had a halogen, a precursor or a large ligand, or was on Mo or a compound.", "In all 26 whole reactions that were checked against tabulated enthalpies (of metal halides, carbonyls and RuO₄), all four methods put the way from the gaseous precursor to the film too far uphill, by a mean 1.6 to 1.9 eV a molecule (47% to 57% of the mean size). Their spread doesn't show this error, and how it's shared among the steps is unknown.", "That check is of clean faces. Among spectators only two values were checked, water's binding among O on Ru and CO's barrier to burning among O on Rh (with 0.44 of a layer, against the measured 0.5), and the mean absolute error was 0.18 eV (20% of the mean size) in rev-vdW-DF2, 0.33 (37%) in r²SCAN+rVV10, 0.18 (21%) in optB88-vdW and 0.27 (30%) in RPBE. These are too few for a pass.", "A lower arrangement may exist. A fragment that is no step's reactant has seldom had such a start.", "Of 161 random states and tops on covered faces, a search twice as long from another seed found one lower by over 0.1 eV for 29 (18%), by 1.12 eV at most, and only a higher one for 25. It found one for 1 of the 2 that had none.", "In 14 random cases with no spin in the narrower cells, VASP's r²SCAN+rVV10 gave the saddles' heights over their two ends within 0.008 eV of this program's on average (1.0% of their mean size), and 0.04 eV at worst."], "search": "The learned potential PET-MAD relaxed 68 starts, and then 32 changes to the lowest. Some were set aside, as it broke up (8 starts). Another learned potential relaxed the lowest again. DFT relaxed 5 of the proposed structures.", "reaction": "Ir(solid) + 2 HF(g) → IrF2* + H2(g)", "its_energy_eV": {"covered": {"rev-vdW-DF2": 0.48, "r²SCAN+rVV10": 0.2, "optB88-vdW": 0.37, "RPBE": 0.96, "range": "0.76 eV, 151% of their mean size (0.28 eV without RPBE)", "signs": "agree"}, "clean": {"rev-vdW-DF2": 0.2, "r²SCAN+rVV10": -0.1, "optB88-vdW": 0.06, "RPBE": 0.63}}, "rise_from_the_clean_face_eV": {"rev-vdW-DF2": 0.28, "r²SCAN+rVV10": 0.29, "optB88-vdW": 0.31, "RPBE": 0.33, "range": "0.05 eV, 17% of their mean size (0.03 eV without RPBE)", "signs": "agree"}, "in_rev-vdW-DF2": {"bonded": "Ir to 5 Ir; F to 1 Ir", "bonded_on_the_clean_face": "Ir to 5 Ir; F to 1 Ir", "bonds_to_the_slab_Å": {"Ir1–Ir(s)": [2.54, 2.54, 2.64, 2.64, 2.91], "F3–Ir(s)": [2.19]}, "own_bonds_Å": {"Ir1–F2": 1.91, "Ir1–F3": 2.1}, "bader_charge_e": -0.49, "bader_charges_e": {"Ir1": 0.62, "F2": -0.53, "F3": -0.59}, "work_function_eV": {"the_layer_alone": 6.01, "with_it": 6.47}, "wavenumbers_cm-1": "58 84 93 132 134 154 269 378 582", "to_the_nearest_spectators_Å": ["F3–N(l) 4.01", "F3–N(l) 4.03", "Ir1–N(l) 4.11"], "structure_Å": "Ir1 0.00 0.00 0.72; F2 -0.18 -0.20 2.60; F3 1.28 1.54 1.34; Ir(s) -0.92 1.03 -1.53; Ir(s) 1.20 -0.70 -1.53; Ir(s) 1.58 1.93 -0.78; Ir(s) -2.30 -0.75 -0.06; Ir(s) -0.27 -2.40 -0.06; N(l) 5.23 2.22 1.17; N(l) 1.14 5.56 1.17; N(l) -4.04 -0.76 0.73"}, "doubts": ["Some of these results are doubtful; see the notes after them."], "notes_on_the_results": {"doubts": ["In rev-vdW-DF2 2 of 5 starts of IrF2* didn't stay as they were. The lowest of those became IrF* + F*, 0.15 eV below the given state, which may be short-lived.", "In rev-vdW-DF2 1 of 3 starts of IrF2* on the clean face didn't stay as they were. The lowest of those became IrF* + F*, 0.30 eV below the given state, which may be short-lived."]}, "run_times": ["a search for a fragment's layers with the learned potential PET-MAD (96 atoms): 7,419 s on 16 vCPUs (AMD EPYC).", "anneals by molecular dynamics, and relaxations with a learned potential, and not DFT (76 atoms): 122 s on one shared H100.", "relaxations with a learned potential, and not DFT, 2 runs (76 to 79 atoms): 1 to 2 s each on one shared H100.", "rev-vdW-DF2 relaxation of a slab in our DFT code, 9 runs (76 to 79 atoms): 93 to 528 s each on 16 vCPUs (AMD EPYC, Intel Xeon).", "rev-vdW-DF2 single point on a slab in our DFT code, with a search for lower electronic states, 4 runs (76 to 79 atoms): 29 to 506 s each on 16 vCPUs (AMD EPYC, Intel Xeon).", "a search for a fragment's poses with the learned potential PET-MAD (75 atoms): 497 s on 16 vCPUs (AMD EPYC).", "a search for a fragment's poses among spectators with the learned potential PET-MAD (79 atoms): 209 s on 16 vCPUs (AMD EPYC).", "r²SCAN+rVV10 single point on a slab in our DFT code, with a search for lower electronic states, 2 runs (76 to 79 atoms): 172 to 226 s each on 16 vCPUs (AMD EPYC).", "optB88-vdW single point on a slab in our DFT code, with a search for lower electronic states, 2 runs (76 to 79 atoms): 43 to 153 s each on 16 vCPUs (AMD EPYC, Intel Xeon).", "RPBE single point on a slab in our DFT code, with a search for lower electronic states, 2 runs (76 to 79 atoms): 57 to 78 s each on 16 vCPUs (AMD EPYC).", "rev-vdW-DF2 force constants of an adsorbate by finite differences in our DFT code (79 atoms): 319 s on 16 vCPUs (AMD EPYC)."]}